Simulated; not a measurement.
{"formula": "C11H9Cl2N3O4", "space_group": "P-1", "property": "relaxed structure and formation energy", "method": {"name": "r²SCAN+rVV10", "program": "dft", "known_error": "On molecular and organic crystals with hydrogen in our tests, none with a Hubbard U, it put 14 formation energies 0.1 eV per atom below their measured enthalpies, and made volumes 5% too small, on average. Its competing phases and elements may have used any of our builds. Put on one zero, their energies agreed within 0.13 meV per atom in nine of ten, but about one magnetic run in fifty ended in another state."}, "notes": ["The hull is built from a list of measured and predicted phases of these elements, in the same method. Most of those were relaxed by a learned potential and then loosely by DFT, which in a few left the potential's cell as it was.", "The formation energy leaves out zero-point energy, which matters with so much hydrogen, and in our tests those of compounds rich in N–H bonds lay 0.06 to 0.19 eV per atom below their measured enthalpies.", "The cohesive energy is relative to free atoms, and not to free molecules.", "An organic compound can lie far above the hull and still keep, since its bonds change only over high barriers.", "The groups are judged by their atoms' distances, and leave out bonds to metals.", "A label such as C1 counts that element's sites, in the structure's order.", "The formation energy is relative to graphite, H₂ molecules, O₂ molecules, N₂ molecules and Cl₂ molecules.", "Our list of phases has no other structure of this formula, so none was compared."], "caution": "Some of these results are doubtful; see the notes after them.", "values": {"formation_energy_eV_per_atom": -0.291, "energy_above_hull_meV_per_atom": 314, "cohesive_energy_eV_per_atom": 4.92, "band_gap_eV": 1.31, "gap_is_direct": true, "least_direct_gap_eV": 1.31, "density_g_per_cm3": 1.72, "volume_Å3_per_atom": 10.61, "magnetic_order": "none", "covalent_groups_of_non_metals_per_formula_unit": {"C2H3N": 1, "C6HCl2O4": 1, "C3H5N2": 1}, "dimensions_of_bonding": 0, "is_polar": false, "nearest_neighbours_Å": {"H–O": 0.99, "H–N": 1.04, "C–H": 1.08, "C–N": 1.15, "C–O": 1.22, "C–C": 1.36, "C–Cl": 1.72}, "neighbours": {"C1": "3 H at 1.09 Å and 1 C at 1.44 Å", "C2": "1 N at 1.15 Å and 1 C at 1.44 Å (N–C–C 179°)", "C3, C4, C10 and C11": "1 O at 1.22 to 1.31 Å and 2 C at 1.36 to 1.55 Å", "C5": "1 H at 1.08 Å and 2 N at 1.33 Å (N–C–N 108°)", "C6 and C9": "1 H at 1.08 Å, 1 C at 1.36 Å and 1 N at 1.37 Å (C–C–N 107°)", "C7 and C8": "2 C at 1.36 to 1.44 Å (121 to 123° apart) and 1 Cl at 1.72 to 1.73 Å", "H1, H2, H4, H5, H6 and H9": "1 C at 1.08 to 1.09 Å", "H3": "1 N at 1.04 Å, facing 1 O at 1.77 Å (N–H···O 157°)", "H7": "1 O at 0.99 Å, facing 1 N at 1.85 Å (O–H···N 146°)", "H8": "1 N at 1.04 Å, facing 1 O at 1.68 Å (N–H···O 162°)", "O1, O2 and O4": "1 C at 1.22 to 1.25 Å", "O3": "1 H at 0.99 Å and 1 C at 1.31 Å", "N1 and N3": "1 H at 1.04 Å and 2 C at 1.33 to 1.37 Å (C–N–C 109°)", "N2": "1 C at 1.15 Å", "Cl1 and Cl2": "1 C at 1.72 to 1.73 Å"}, "lowest_mixture_of_other_formulas": [{"formula": "NH4Cl", "space_group": "P-43m", "share_of_atoms": 0.414, "formation_energy_eV_per_atom": -0.706, "structure_is_from": "the Materials Project"}, {"formula": "C", "share_of_atoms": 0.293}, {"formula": "CO2", "space_group": "Pa-3", "share_of_atoms": 0.155, "formation_energy_eV_per_atom": -1.384, "structure_is_from": "the Materials Project"}, {"formula": "C3H3O3N3", "space_group": "C2/c", "share_of_atoms": 0.138, "formation_energy_eV_per_atom": -0.711, "structure_is_from": "the Materials Project"}], "energy_above_that_mixture_meV_per_atom": 314}, "structure": {"cell": {"a": 7.967, "b": 9.045, "c": 9.48, "alpha": 112.8, "beta": 96.4, "gamma": 97}, "sites": [["C", "2i", 0.0295, 0.2664, 0.4524], ["C", "2i", 0.0974, 0.8802, 0.6061], ["C", "2i", 0.175, 0.443, 0.9381], ["C", "2i", 0.1905, 0.4232, 0.0943], ["C", "2i", 0.2133, 0.9667, 0.0616], ["C", "2i", 0.2774, 0.9864, 0.3009], ["C", "2i", 0.294, 0.5658, 0.9286], ["C", "2i", 0.319, 0.5362, 0.2214], ["C", "2i", 0.3917, 0.1003, 0.2834], ["C", "2i", 0.426, 0.6664, 0.0515], ["C", "2i", 0.4339, 0.6486, 0.203], ["H", "2i", 0.0219, 0.6329, 0.4684], ["H", "2i", 0.0632, 0.2937, 0.3553], ["H", "2i", 0.0688, 0.8077, 0.1369], ["H", "2i", 0.1438, 0.2517, 0.5168], ["H", "2i", 0.1521, 0.9258, 0.9426], ["H", "2i", 0.2648, 0.9578, 0.3997], ["H", "2i", 0.374, 0.1756, 0.7161], ["H", "2i", 0.4091, 0.1538, 0.0814], ["H", "2i", 0.4966, 0.19, 0.3646], ["O", "2i", 0.057, 0.349, 0.8328], ["O", "2i", 0.0912, 0.3131, 0.1018], ["O", "2i", 0.4451, 0.2506, 0.683], ["O", "2i", 0.4608, 0.2258, 0.95], ["N", "2i", 0.1675, 0.9054, 0.1614], ["N", "2i", 0.1995, 0.9977, 0.6543], ["N", "2i", 0.349, 0.0853, 0.1338], ["Cl", "2i", 0.2791, 0.5991, 0.76], ["Cl", "2i", 0.3296, 0.524, 0.3988]], "relaxed_in": "r²SCAN+rVV10", "before_relaxation": {"source": "a measured one from the Crystallography Open Database", "space_group": "P-1", "cell": {"a": 8.214, "b": 9.389, "c": 9.628, "alpha": 111.16, "beta": 95.86, "gamma": 99.82}, "sites": [["C", "2i", 0.0226, 0.2691, 0.4704], ["C", "2i", 0.1014, 0.8758, 0.6057], ["C", "2i", 0.1761, 0.4468, 0.9468], ["C", "2i", 0.1928, 0.428, 0.1006], ["C", "2i", 0.2171, 0.9635, 0.0563], ["C", "2i", 0.2655, 0.9804, 0.288], ["C", "2i", 0.2945, 0.5658, 0.9338], ["C", "2i", 0.3212, 0.5403, 0.2238], ["C", "2i", 0.3764, 0.0941, 0.2758], ["C", "2i", 0.4241, 0.6657, 0.052], ["C", "2i", 0.4315, 0.6497, 0.2017], ["H", "2i", 0.02, 0.674, 0.449], ["H", "2i", 0.059, 0.304, 0.403], ["H", "2i", 0.079, 0.809, 0.121], ["H", "2i", 0.109, 0.249, 0.5], ["H", "2i", 0.168, 0.929, 0.948], ["H", "2i", 0.248, 0.954, 0.377], ["H", "2i", 0.391, 0.184, 0.722], ["H", "2i", 0.396, 0.139, 0.077], ["H", "2i", 0.455, 0.166, 0.347], ["O", "2i", 0.0581, 0.3544, 0.8459], ["O", "2i", 0.097, 0.3196, 0.1112], ["O", "2i", 0.4467, 0.2482, 0.6882], ["O", "2i", 0.4638, 0.2282, 0.9529], ["N", "2i", 0.1661, 0.8999, 0.1492], ["N", "2i", 0.1981, 0.9872, 0.6628], ["N", "2i", 0.3461, 0.0832, 0.131], ["Cl", "2i", 0.2817, 0.5944, 0.7651], ["Cl", "2i", 0.3327, 0.5269, 0.3984]]}}, "measured": ["The calculation began from the structure of COD 2011867 (Ishida and Kashino, Acta Crystallographica C, 2001, doi:10.1107/S0108270101000944)."], "notes_on_the_results": {"notes": ["DFT reaches this structure both by itself and after a learned potential has taken the relaxation's first steps. No distortion of lower symmetry was looked for, except any that an order of spins or orbitals brings, so the crystal may be unstable against one.", "Its volume ends 8% smaller than in the measured structure from which it began. The calculation leaves out thermal and zero-point expansion.", "The strongest bonds, judged by their lengths, form separate C₆HO₄Cl₂, C₃H₅N₂ and C₂H₃N groups, and the shortest contact between those is H–O at 1.68 Å. Between atoms other than H it is O–N at 2.69 Å.", "No moments survive from a start with parallel spins.", "The band gap is direct, at the zone-boundary point k = (0.5, −0.5, 0.5). The conduction bands are as low at the zone-boundary point k = (0.5, 0, 0), to within 0.01 eV. Here k is in the reciprocal axes of the conventional cell.", "In our tests on crystals of molecules, so narrow a gap in r²SCAN+rVV10 was typically 25 to 40% narrower than HSE06's, which may itself be too narrow."]}, "run_times": {"relaxation_and_ground_state": ["The learned potential PET-MAD, first guess at the structure, which DFT may not use (58 atoms): 33 s on 4 vCPUs (Intel Xeon).", "r²SCAN+rVV10 single point, 2 runs (58 atoms, 18 k-points, spin-polarised): 11 to 14 s each on 16 vCPUs (AMD EPYC).", "r²SCAN+rVV10 relaxation, 5 runs (58 atoms): from 10 s (18 k-points, 2 steps) to 39 s (18 k-points, 15 steps) on 16 vCPUs, summing to 2.2 min.", "r²SCAN+rVV10 single point with band energies, 2 runs (58 atoms, 18 k-points): 19 s (bands at 59 k-points) and 37 s (bands at 78 k-points) on 16 vCPUs.", "Together these used 59 vCPU-minutes."]}}